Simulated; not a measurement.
{"formula": "MgZnSi2As4", "space_group": "I-4", "property": "lattice thermal conductivity", "of": {"temperature_K": 600}, "method": {"name": "the phonons' Boltzmann equation with three-phonon, four-phonon and isotope scattering, and wave-like tunnelling between branches, on forces from r²SCAN", "program": "The DFT code, phono3py 4.13 and FourPhonon 1.3, with our own scripts for the force constants", "known_error": "In our test of r²SCAN near 300 K on 44 crystals that are bonded in three dimensions, it lay typically 13% above single crystals' measured values and 50% above polycrystals', and one in ten was off by a factor of 2."}, "notes": ["Mg and Zn are ordered here on sites with like surroundings, over which a real sample may mix them at random. The conductivity is the ordered model's. Scattering by disorder is left out, so the disordered alloy's may be several times lower, above all where it mixes unlike masses.", "The conductivity is a mean over directions, for the perfect lattice as it is at 0 K, whether or not that survives to this temperature.", "The force constants were fitted to the forces in 178 randomly displaced supercells, with Born charges found by perturbation theory with r²SCAN.", "The strongest bonds set the cubic forces' share, which says little of a loosely held atom.", "The carriers' medians are weighted by the heat that each mode carries, and that of the free path needn't be the product of the other two. These medians follow whichever modes still carry the heat, so more scattering can raise them.", "Branches are counted from the lowest at each wavevector.", "The phonons' mesh has 1,210 wavevectors, and a listed mode's share of the heat is that of all its equivalent wavevectors together. The modes nearest Γ also stand for the longer waves that the mesh misses, so their shares, and those of the lowest frequencies, depend on the mesh. The four-phonon rates are sampled at random, so the lifetime and share of a mode that is scattered mostly that way can be far off.", "Tunnelling between branches is in the conductivity, and is left out of the shares of the heat and of the medians.", "The grains' walls are taken to scatter every phonon. The values by axis within one grain have the bulk crystal's tunnelling.", "Wavevectors q are in the reciprocal axes of the conventional cell.", "The remaining notes are on the crystal's structure and ground state.", "The gap in r²SCAN is typically 20 to 30% too narrow, by our tests."], "values": {"conductivity_W_per_m_K": 7.3, "conductivity_by_axis_W_per_m_K": {"a": 7.3, "b": 7.3, "c": 7.3}, "isotopically_pure_conductivity_W_per_m_K": 7.4, "conductivity_in_100_nm_grains_W_per_m_K": 3.8, "conductivity_by_axis_within_one_100_nm_grain_W_per_m_K": {"a": 3.9, "b": 3.9, "c": 3.5}, "frequency_below_which_heat_is_carried_in_100_nm_grains_cm-1": {"50%": 61, "90%": 145}, "percent_of_heat_by_the_lowest_three_branches_in_100_nm_grains": 68, "lattice_thermal_diffusivity_mm2_per_s": 4.1, "isochoric_heat_capacity_MJ_per_m3_K": 1.79, "heat_carriers": {"median_free_path_nm": 100, "median_speed_km_per_s": 2.8, "median_lifetime_ps": 33, "percent_of_heat_capacity_that_carries_half_the_heat": 0.69}, "frequency_below_which_heat_is_carried_cm-1": {"50%": 47, "90%": 115}, "percent_of_heat_by_frequency_cm-1": {"0 to 20": 10, "20 to 40": 28, "40 to 60": 31, "60 to 80": 14, "80 to 100": 4, "100 to 120": 4, "120 to 140": 3, "140 to 160": 2, "over 160": 4}, "percent_of_heat_by_branch": {"1": 31, "2": 31, "3": 21, "4": 1, "5": 3, "6": 2, "7 to 24": 11}, "modes_that_carry_the_most_heat": [{"branch": 3, "at": "q = (1/11, 0, 1/5)", "equivalent_wavevectors": 8, "frequency_cm-1": 44, "speed_km_per_s": 5.2, "lifetime_ps": 45, "percent_of_heat": 4.2}, {"branch": 3, "at": "q = (1/11, 0, 0)", "equivalent_wavevectors": 4, "frequency_cm-1": 27, "speed_km_per_s": 5.1, "lifetime_ps": 86, "percent_of_heat": 4.0}, {"branch": 2, "at": "q = (1/11, 0, 0)", "equivalent_wavevectors": 4, "frequency_cm-1": 19, "speed_km_per_s": 3.4, "lifetime_ps": 160, "percent_of_heat": 3.4}, {"branch": 1, "at": "q = (1/11, 0, 1/5)", "equivalent_wavevectors": 8, "frequency_cm-1": 19, "speed_km_per_s": 2.4, "lifetime_ps": 140, "percent_of_heat": 2.8}, {"branch": 3, "at": "q = (1/11, 1/11, 1/5)", "equivalent_wavevectors": 8, "frequency_cm-1": 55, "speed_km_per_s": 5.2, "lifetime_ps": 29, "percent_of_heat": 2.4}, {"branch": 3, "at": "q = (0, 0, 1/5)", "equivalent_wavevectors": 2, "frequency_cm-1": 30, "speed_km_per_s": 4.8, "lifetime_ps": 89, "percent_of_heat": 2.3}, {"branch": 2, "at": "q = (1/11, 1/11, 1/5)", "equivalent_wavevectors": 8, "frequency_cm-1": 28, "speed_km_per_s": 2.8, "lifetime_ps": 94, "percent_of_heat": 2.2}, {"branch": 1, "at": "q = (1/11, 1/11, 0)", "equivalent_wavevectors": 4, "frequency_cm-1": 19, "speed_km_per_s": 2.5, "lifetime_ps": 190, "percent_of_heat": 2.0}], "heat_capacity_weighted_anharmonic_linewidth_percent_of_frequency": 1.6, "cubic_forces_at_classical_thermal_displacements_percent_of_harmonic": 23, "four_phonon_percent_of_heat_carrying_phonons_scattering": 18, "tunnelling_percent_of_conductivity": 2}, "structure": {"cell": {"a": 5.742, "c": 10.893}, "sites": [["Mg", "2a", 0, 0, 0], ["Zn", "2c", 0, 0.5, 0.25], ["Si", "2b", 0, 0, 0.5], ["Si", "2d", 0, 0.5, 0.75], ["As", "8g", 0.2253, 0.2425, 0.6282]], "relaxed_in": "r²SCAN", "starting_structure": "a calculated one from the Open Quantum Materials Database"}, "ground_state": {"method": "r²SCAN", "program": "dft", "energy_above_hull_meV_per_atom": 14, "magnetic_order": "none"}, "notes_on_the_results": {"notes": ["The conductivity would be 23% higher without four-phonon scattering, and 1% lower in the relaxation-time approximation.", "Our own correction for the longest sound waves, which phono3py's mesh samples poorly, gives 13% of the conductivity.", "Tunnelling isn't calculated again for the mean values without four-phonon scattering, with one isotope of each element and in grains, but is held at 0.14 W/(m K).", "By the fitted force constants, the lowest optical mode at Γ is 80 cm⁻¹, moving the atoms mostly perpendicular to c, with 60% of its kinetic energy on As, 26% on Zn and 10% on Mg; and the lowest mode of the waves that double the cell, at q = (1/2, 1/2, 0), is 64 cm⁻¹, moving the atoms mostly perpendicular to c, with 54% of its kinetic energy on As and 39% on Zn.", "A separate calculation of its harmonic spectrum, by frozen waves, found no imaginary mode at its own wavevectors."]}, "run_times": {"this_property": ["Drawing of randomly displaced supercells: 2 s on 4 vCPUs (AMD EPYC).", "r²SCAN single point, 64 runs: from 10 s to 38 s (both of those: 40 atoms, 9 k-points) on 16 vCPUs (AMD EPYC), summing to 16 min.", "r²SCAN single point, 118 runs: from 14 s (24 atoms, 9 k-points) to 53 s (32 atoms, 12 k-points) on 4 vCPUs (AMD EPYC), summing to 55 min.", "r²SCAN DFPT permittivity and Born charges with their ground state (8 atoms, 128 k-points, further k-points of its own for the field's response): 47 s on 16 vCPUs (AMD EPYC).", "phono3py and FourPhonon, phonon Boltzmann transport with three-phonon scattering and randomly sampled four-phonon processes, after a fit of force constants to given forces (8 atoms, 1,210 three-phonon q-points): 2.4 min on 16 vCPUs (AMD EPYC).", "Together these used 8.8 vCPU-hours."]}}